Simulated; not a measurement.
{"formula": "Mg2Ag5Au5", "space_group": "C2/m", "property": "Bader charges", "method": {"name": "r²SCAN, with Bader's analysis of the density", "program": "our DFT code", "known_error": "In our tests on over 100 crystals, our DFT code's and VASP's mean charges of an element differed by 0.01 e in the median, and by about 0.3 e at most, in perchlorates, where our DFT code's match a calculation with all the electrons."}, "notes": ["Sites are numbered by element in the order of the structure's list, and are given only where an element's atoms differ by 0.05 e or more.", "A Bader charge is not an oxidation state: in a salt it's usually smaller, and in an alloy it also counts how the atoms share the space.", "Our own script averages the atoms' charges, and gives any maximum of the density on a bond between two like atoms of a non-metal or metalloid to those atoms.", "Electrons between the atoms, as in an electride, count as an atom's unless the density has a maximum there.", "The values leave out spin–orbit coupling."], "values": {"mean_charges_e": {"Mg": 1.6, "Ag": -0.01, "Au": -0.63}, "charges_of_unlike_sites_e": {"Ag1": 0.19, "Ag2": -0.01, "Ag3": -0.12, "Au1": -0.89, "Au2": -0.26, "Au3": -0.86}, "mean_basin_volumes_Å3": {"Mg": 5.9, "Ag": 17.6, "Au": 21.9}}, "structure": {"cell": {"a": 12.353, "b": 4.137, "c": 9.188, "beta": 117.03}, "sites": [["Mg", "4i", 0.1565, 0, 0.4987], ["Ag", "2a", 0, 0, 0], ["Ag", "4i", 0.0849, 0, 0.7565], ["Ag", "4i", 0.2511, 0, 0.2468], ["Au", "2d", 0, 0.5, 0.5], ["Au", "4i", 0.3376, 0, -0.0001], ["Au", "4i", 0.404, 0, 0.7317]], "relaxed_in": "r²SCAN", "starting_structure": "a calculated one from the Alexandria database"}, "ground_state": {"method": "r²SCAN", "program": "our DFT code", "energy_above_hull_meV_per_atom": 46, "magnetic_order": "none"}, "run_times": {"this_property": ["Our DFT code, r²SCAN single point with Bader charges (12 atoms, 432 k-points): 10 s on 16 vCPUs (AMD EPYC)."]}}